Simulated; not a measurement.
{"formula": "ZrTaMnRu", "space_group": "P4mm", "property": "orbital make-up of the electronic states", "method": {"name": "r²SCAN, with Löwdin's projections of the states", "program": "our DFT code", "known_error": "In our tests on 61 crystals, our DFT code and VASP agreed within 0.05 eV on a centre and 1 point on a share nine times in ten, but another choice of orbitals often changes a share by 10 to 60% of itself, and typically moves a centre by 0.1 eV, or by 0.3 for an early metal's d and 0.7 for a metal's p."}, "notes": ["Our DFT code projects the states on free atoms' orbitals, made orthogonal by Löwdin's method, and our own script averages over energy, so counts and shares are approximate.", "A shell's centre is the mean energy of the middle 80% of its filled states, over all its element's atoms, and its marks are the means around their 10% and 90% points. Its count includes its share of the bonds, so a formally empty shell has one too.", "Energies are from the Fermi level, and states are counted down to −12 eV, or −17 for Zr 4d and Ta 5d. A shell may have gaps between its marks, so its centre is a mean and needn't be a level. Weight in a distant band can pull a mark far out, and the centre too.", "Densities of states are of both spins, and are converged to about 5%, except beside narrow peaks and in dips. Those at the Fermi level are averaged over about 0.1 eV, so beside a steep edge they take in its tail.", "The rest of the states lies in shells that aren't named, such as most elements' outer s, or in no orbital, as between the atoms. Most metals' empty p shells aren't projected on, so their neighbours' counts and shares take in part of that weight.", "These states are calculated without spin–orbit coupling, which would split Ta 5d."], "values": {"filled_shells": {"Zr 4d": {"electrons_per_atom": 3.0, "centre_eV": -2.67, "lower_mark_eV": -4.6, "upper_mark_eV": -1.1}, "Ta 5d": {"electrons_per_atom": 3.8, "centre_eV": -3.12, "lower_mark_eV": -4.8, "upper_mark_eV": -1.4}, "Mn 3d": {"electrons_per_atom": 6.0, "centre_eV": -1.77, "lower_mark_eV": -3.4, "upper_mark_eV": -0.9}, "Ru 4d": {"electrons_per_atom": 7.3, "centre_eV": -3.13, "lower_mark_eV": -4.7, "upper_mark_eV": -1.5}}, "states_at_the_fermi_level_per_eV_per_atom": 0.23, "mean_states_per_eV_per_atom_in_ranges_from_the_fermi_level": {"−1.5 to 0 eV": 0.81, "−0.3 to 0 eV": 0.17, "0 to 0.3 eV": 0.29, "0 to 1.5 eV": 1.09}, "shares_at_the_fermi_level_percent": {"Mn 3d": 23, "Zr 4d": 20, "Ru 4d": 19, "Ta 5d": 17, "the rest": 20}, "states_at_the_fermi_level_per_eV_per_atom_of_its_element": {"Zr 4d": 0.18, "Ta 5d": 0.16, "Mn 3d": 0.21, "Ru 4d": 0.17}}, "structure": {"cell": {"a": 3.146, "c": 6.364}, "sites": [["Zr", "1a", 0, 0, 0], ["Ta", "1a", 0, 0, 0.4831], ["Mn", "1b", 0.5, 0.5, 0.257], ["Ru", "1b", 0.5, 0.5, 0.7309]], "relaxed_in": "r²SCAN", "starting_structure": "a calculated one from the Alexandria database"}, "ground_state": {"method": "r²SCAN", "program": "our DFT code", "energy_above_hull_meV_per_atom": 96, "magnetic_order": "none"}, "notes_on_the_results": {"notes": ["Within 1.5 eV of the Fermi level the density of states, per eV and atom and averaged over about 0.1 eV, is highest (1.92) at +0.95 eV. Within 1.5 eV of the Fermi level it is lowest (0.15) at −0.10 eV."]}, "run_times": {"this_property": ["Our DFT code, r²SCAN single point with density of states (4 atoms, 726 k-points, 4,851-point k-mesh for the density of states): 37 s on 4 vCPUs (AMD EPYC)."]}}